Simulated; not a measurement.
{"formula": "Sc8As4Se3", "space_group": "C2/m", "property": "Bader charges", "method": {"name": "r²SCAN, with Bader's analysis of the density", "program": "our DFT code", "known_error": "In our tests on over 100 crystals, our DFT code's and VASP's mean charges of an element differed by 0.01 e in the median, and by about 0.3 e at most, in perchlorates, where our DFT code's match a calculation with all the electrons."}, "notes": ["Sites are numbered by element in the order of the structure's list, and are given only where an element's atoms differ by 0.05 e or more.", "A Bader charge is not an oxidation state: in a salt it's usually smaller, and in an alloy it also counts how the atoms share the space.", "Our own script averages the atoms' charges, and gives any maximum of the density on a bond between two like atoms of a non-metal or metalloid to those atoms.", "Electrons between the atoms, as in an electride, count as an atom's unless the density has a maximum there."], "values": {"mean_charges_e": {"Sc": 1.52, "As": -1.87, "Se": -1.56}, "charges_of_unlike_sites_e": {"Sc1": 1.47, "Sc2": 1.66, "Sc3": 1.44, "Sc4": 1.5, "As1": -1.8, "As2": -1.91, "As3": -1.88}, "mean_basin_volumes_Å3": {"Sc": 13.4, "As": 30.8, "Se": 29.8}}, "structure": {"cell": {"a": 10.84, "b": 10.855, "c": 7.668, "beta": 134.85}, "sites": [["Sc", "4g", 0, 0.2464, 0], ["Sc", "4h", 0, 0.2551, 0.5], ["Sc", "4i", 0.2474, 0, 0.4881], ["Sc", "4i", 0.2515, 0, 0.0056], ["As", "2a", 0, 0, 0], ["As", "2d", 0, 0.5, 0.5], ["As", "4e", 0.25, 0.25, 0], ["Se", "2c", 0, 0, 0.5], ["Se", "4f", 0.25, 0.25, 0.5]], "relaxed_in": "r²SCAN", "starting_structure": "a calculated one from the Alexandria database"}, "ground_state": {"method": "r²SCAN", "program": "our DFT code", "energy_above_hull_meV_per_atom": 52, "magnetic_order": "none"}, "run_times": {"this_property": ["Our DFT code, r²SCAN single point with Bader charges (15 atoms, 300 k-points): 29 s on 16 vCPUs (AMD EPYC)."]}}